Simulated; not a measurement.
{"formula": "GdBi2O4I", "space_group": "P4/mmm", "property": "magnetic ground state among collinear orders", "method": {"name": "r²SCAN", "program": "dft", "known_error": "On compounds whose moments are Gd's in our tests, it told rightly whether a magnet has a net moment or is an antiferromagnet in 74 of 88, and gave a net moment to 14 of the 68 antiferromagnets. Its competing phases and elements may have used one too. Put on one zero, their energies agreed within 0.13 meV per atom in nine of ten, but about one magnetic run in fifty ended in another state."}, "notes": ["The moments are spins alone, and a site's is that within a sphere whose radius is about 0.4 of its atom's shortest bond.", "The values with spin–orbit coupling rest on a further run, with no atom moved and the spins started along c. All the others leave it out.", "The gap in r²SCAN is typically 20 to 30% too narrow, by our tests.", "With spin–orbit coupling a gap in r²SCAN is usually too narrow, so it needn't be nearer the real one than the gap without."], "caution": "Some of these results are doubtful; see the notes after them.", "structure": {"cell": {"a": 3.936, "c": 9.703}, "sites": [["Gd", "1a", 0, 0, 0], ["Bi", "2h", 0.5, 0.5, 0.256], ["O", "4i", 0, 0.5, 0.1448], ["I", "1b", 0, 0, 0.5]], "relaxed_in": "r²SCAN", "starting_structure": "a measured one from the Crystallography Open Database"}, "values": {"magnetic_order": "antiferromagnetic", "kind_of_order_is_decided_in_this_method": true, "net_moment_μB_per_formula_unit": 0.0, "site_moments_μB": {"Gd": [6.89, -6.89]}, "with_spin_orbit": {"sizes_of_spin_moments_μB": {"Gd": 6.86}}, "without_it_on_the_same_k_points": {"sizes_of_spin_moments_μB": {"Gd": 6.89}}, "list_of_orders": [{"order": "the ground state's order (spins opposed in all of the Gd–Gd pairs at 3.94 Å and none at 9.70 Å)", "energy_meV_per_magnetic_atom": -0.6}, {"order": "spins opposed in all of the Gd–Gd pairs at 3.94 Å and all at 9.70 Å", "energy_meV_per_magnetic_atom": -0.6}, {"order": "spins opposed in half of the Gd–Gd pairs at 3.94 Å and all at 9.70 Å", "energy_meV_per_magnetic_atom": -0.5}, {"order": "spins opposed in half of the Gd–Gd pairs at 3.94 Å and none at 9.70 Å", "energy_meV_per_magnetic_atom": -0.5}, {"order": "parallel spins", "energy_meV_per_magnetic_atom": 0}]}, "ground_state": {"method": "r²SCAN", "program": "dft", "energy_above_hull_meV_per_atom": 0}, "notes_on_the_results": {"notes": ["By their coarse meshes of k-points, the list's energies can be several meV off.", "The lowest orders that were compared lie within 1 meV per magnetic atom of each other, so in this method the crystal would order only below about 10 K, if at all, unless other pairs of spins couple more strongly.", "Spins are opposed in all of the Gd–Gd pairs at 3.94 Å and in none at 5.57 Å. The spins form alternating (110) layers, 2.8 Å apart.", "This is the lowest state found from six collinear starts. The list's distances and energies, per Gd, are from rougher runs with fewer k-points, on the structure relaxed from parallel spins. With the full k-points, and relaxed only where that promised a gain, this state lies 0.5 meV per Gd below parallel spins. Relaxing this order promised next to no gain, so its structure is the one to which the parallel start relaxed. The list leaves out further states, from 0.0 up."]}}